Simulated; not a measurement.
{"formula": "CrSb2", "space_group": "Pnnm", "property": "relaxed structure and ground state", "method": {"name": "r²SCAN0", "program": "dft", "in_general": "The crystal is relaxed with density functional theory in a plane-wave PAW code, using r²SCAN0, a hybrid of r²SCAN with a quarter of exact exchange, with spin. DFT starts from a learned potential's guess (PET-MAD or PET-OMat) where that lies near the starting structure, and from the starting structure too where the guess goes far. A few collinear magnetic orders are tried wherever a moment survives, and the relaxation keeps the starting symmetry unless such an order lowers it. All this is at 0 K, for perfectly ordered crystals, without zero-point energy, spin–orbit coupling, a Hubbard U or long-range dispersion forces. Here r²SCAN relaxes each crystal first and searches its magnetic orders. r²SCAN0 then relaxes it again on a coarser k-mesh, and its energy is corrected to the usual mesh by the change that r²SCAN shows between the two. In HSE06, where we tested it, that leaves an error of about 2 meV per atom in an insulator, and up to 20 in a metal. Where both functionals give a crystal no moments and a gap of over 0.15 eV, and r²SCAN shows that the coarser mesh displaces its structure, that is corrected in the same way.", "caveats": ["In a magnetic alloy or element, r²SCAN0 has several states of the d orbitals, and one of lower symmetry may lie below this one. In our tests in HSE06 one did in four of eight such metals, by 0.04 to 0.21 eV per atom. Opposed spins can themselves lower the symmetry and reach such a state, so the difference between the two orders may be off by as much."]}, "notes": ["In a magnetic alloy or element, r²SCAN0 has several states of the d orbitals, and one of lower symmetry may lie below this one. In our tests in HSE06 one did in four of eight such metals, by 0.04 to 0.21 eV per atom. Opposed spins can themselves lower the symmetry and reach such a state, so the difference between the two orders may be off by as much.", "r²SCAN0 began from r²SCAN's result, and ran on a coarser k-mesh. Its energy is corrected to the usual mesh by the change that r²SCAN shows between the two, which in a metal leaves it uncertain by 5 to 20 meV per atom."], "caution": "Some of these results are doubtful; see the notes after them.", "values": {"volume_Å3_per_atom": 23.81, "density_g_per_cm3": 6.87, "formation_energy_eV_per_atom": -0.163, "band_gap_eV": 0.0, "magnetic_order": "antiferromagnetic", "net_spin_moment_μB_per_formula_unit": 0.0, "largest_atomic_spin_moment_μB": 3.6}, "structure": {"cell": {"a": 6.25, "b": 7.031, "c": 3.252}, "sites": [["Cr", "2a", 0, 0, 0], ["Sb", "4g", 0.1663, 0.3659, 0]], "relaxed_in": "r²SCAN0", "starting_structure": "a measured one from the Crystallography Open Database", "before_relaxation": {"space_group": "Pnnm", "cell": {"a": 6.027, "b": 6.874, "c": 3.272}, "sites": [["Cr", "2a", 0, 0, 0], ["Sb", "4g", 0.1764, 0.3638, 0]]}}, "measured": ["Measured at an unlisted temperature: a = 6.027 Å, b = 6.874 Å and c = 3.272 Å (Acta Chemica Scandinavica A 33, 469, 1979; COD 9012573). The relaxed volume is 5.4% larger. In the measured cell, the relaxed fractional coordinates put every atom within 0.07 Å of its measured place."], "notes_on_the_results": {"notes": ["Relaxed CrSb₂: space group Pnnm, 6 atoms in the primitive cell, 23.81 Å³ per atom, 6.87 g/cm³", "Neighbours: Cr has 6 Sb (2 at 2.77 and 4 at 2.81 Å) and 2 Cr at 3.25 Å. Sb has 3 Cr (1 at 2.77 and 2 at 2.81 Å) and 3 Sb (1 at 2.81 and 2 at 3.25 Å).", "Formation energy: −0.163 eV per atom, from antiferromagnetic bcc Cr (space group Im-3m) and rhombohedral Sb (space group R-3m).", "Magnetism: antiferromagnetic, with no net moment. Spins are opposed in all of the Cr–Cr pairs at 3.25 Å. The spins form alternating (011) layers, 3.0 Å apart. The moments within atomic spheres, whose radii are about 0.4 of each atom's shortest bond and so grow with it, are Cr ±3.60, Sb ±0.09 μB. r²SCAN searched the magnetic orders from 14 collinear starts, and its best with opposed spins was then relaxed in r²SCAN0, as were parallel spins. In r²SCAN0 it lies 33 meV per Cr below them, give or take 60 on these k-meshes, which is too little to rank them. In r²SCAN itself, the best order with opposed spins lies 71 meV per Cr below parallel spins.", "This order strains the crystal by up to 0.4% and shifts atoms by up to 0.02 Å, which is averaged out in the structure above.", "r²SCAN had relaxed the crystal to 23.43 Å³ per atom.", "Band gap (r²SCAN0): none, so it is a metal. The run keeps the crystal's symmetry, so it would miss a gap that needs orbitals or charges to order."]}, "run_times": {"this_calculation": ["r²SCAN single point, 19 runs (spin-polarised): from 6 s (6 atoms, 60 k-points) to 31 s (6 atoms, 600 k-points) on 4 vCPUs (AMD EPYC), summing to 5.8 min.", "r²SCAN single point, 13 runs (spin-polarised): from 7 s (12 atoms, 120 k-points, light settings) to 1.9 min (24 atoms, 160 k-points) on 16 vCPUs, summing to 5.4 min.", "r²SCAN relaxation, 5 runs (spin-polarised): from 13 s (12 atoms, 128 k-points, 6 steps) to 1.9 min (24 atoms, 81 k-points, 7 steps) on 16 vCPUs, summing to 4.0 min.", "r²SCAN0 single point, 4 runs (spin-polarised): from 1.8 min (6 atoms, 96 k-points) to 13 min (12 atoms, 48 k-points) on 16 vCPUs, summing to 30 min.", "r²SCAN0 relaxation, 2 runs (spin-polarised): 9.7 min (6 atoms, 96 k-points, 6 steps) and 28 min (12 atoms, 48 k-points, 8 steps) on 16 vCPUs (AMD EPYC).", "Together these used 21 vCPU-hours."]}}